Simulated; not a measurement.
{"formula": "Y3Rh2PdSn3", "space_group": "P-62m", "property": "phonon-limited electrical resistivity", "method": {"name": "Harmonic phonons and their coupling to the electrons by linear response in PBEsol, with spin–orbit coupling, and then the Boltzmann equation, whose result our own script scales to the converged plasma energy", "program": "dft", "known_error": "In our tests on 16 heavy metals it gave 0.6 to 1.3 times the measured resistivities, and typically 0.85 times."}, "notes": ["The mesh of phonons stands for a supercell 11 Å wide. The electrons' smearing of 0.4 eV, with which the phonons were calculated, can hide a weak charge-density wave. For the sums over the Fermi surface, the phonons and their coupling were interpolated onto a much denser mesh.", "The resistivity that is given without an axis is the inverse of the conductivity's mean over directions, the mean free path is a mean too, and the plasma energy a root mean square.", "In our tests on 19 superconductors, which were without spin–orbit coupling, λ in PBEsol missed the value inferred from experiment by a factor of 1.4 on average.", "It's in PBEsol since we don't run r²SCAN's linear response with spin–orbit coupling."], "caution": "Some of these results are doubtful; see the notes after them.", "values": {"resistivity_300K_microohm_cm": 31, "resistivity_by_axis_300K_microohm_cm": {"a": 54, "c": 17}, "resistivity_rise_300K_percent_per_K": 0.35, "resistivity_77K_microohm_cm": 6.0, "resistivity_of_8nm_wire_along_best_of_three_axes_300K_microohm_cm": 24, "current_weighted_mean_free_path_300K_nm": 7.8, "drude_lifetime_300K_fs": 14, "electronic_thermal_conductivity_by_wiedemann_franz_300K_W_per_m_K": 24, "plasma_energy_eV": 3.4, "plasma_energy_by_axis_eV": {"a": 2.5, "c": 4.8}, "root_mean_square_fermi_speed_1e6_m_per_s": 0.47, "states_of_both_spins_at_fermi_level_per_eV_per_atom": 0.42, "electron_phonon_coupling_lambda": 0.3, "transport_electron_phonon_coupling": 0.35, "phonon_energy_below_which_half_of_the_transport_coupling_lies_meV": 13, "phonon_energy_below_which_half_of_the_resistivity_at_77K_lies_meV": 11}, "structure": {"cell": {"a": 7.597, "c": 3.81}, "sites": [["Y", "3f", 0.405, 0, 0], ["Rh", "2d", "1/3", "2/3", 0.5], ["Pd", "1a", 0, 0, 0], ["Sn", "3g", 0.7328, 0, 0.5]], "relaxed_in": "r²SCAN", "starting_structure": "a calculated one from the Open Quantum Materials Database"}, "ground_state": {"method": "r²SCAN", "program": "dft", "energy_above_hull_meV_per_atom": 22, "magnetic_order": "none"}, "notes_on_the_results": {"notes": ["The values aren't for the structure given, but for the one to which it relaxes again in PBEsol without spin–orbit coupling, where its volume is 2.7% smaller.", "In μΩ cm, the resistivity is 1207 times the transport coupling, λ_tr, over the square of the plasma energy in eV, times 0.98 for how fully 300 K excites the phonons, and times 0.88 for the rest: the current favours the states that scatter least, and the bands change within kT of the Fermi level. The rise with temperature and the value at 77 K are by Ziman's formula, which at 77 K lay 10 to 80% above the full Boltzmann equation in our tests.", "The wire is a square one along c, the best of three directions at right angles, whose walls scatter every electron diffusely. Wires in other directions may differ: in our two tests on cubic metals, they gave up to 7% more in NiAl, and about twice as much in ReO₃.", "The mean free path isn't scaled to the converged plasma energy, and its convergence with the mesh for the Fermi surface wasn't checked. With an eighth of the points on the mesh for the Fermi surface, the resistivity comes out 3% lower, and changes by up to 4% along single directions, and the wire's differs by 4%. The full mesh's density of states is within 3% of the converged one. The phonons' own mesh wasn't refined. At q = (0, 0, 0.5) and q = (0.5, 0, 0.5) in the reciprocal axes of the cell that is given, where a distortion would double the primitive cell, the phonons are merely interpolated, so an instability there could be missed."]}, "run_times": {"this_property": ["PBEsol single point, 2 runs (9 atoms): 4 s (54 k-points) and 10 s (637 k-points) on 4 vCPUs (AMD EPYC).", "PBEsol relaxation (9 atoms, 250 k-points, 5 steps): 15 s on 4 vCPUs (AMD EPYC).", "PBEsol relaxation (9 atoms, 637 k-points, 5 steps): 15 s on 16 vCPUs (Intel Xeon).", "PBEsol+SOC DFPT electron–phonon coupling with its ground state, Boltzmann resistivity and Eliashberg equations (9 atoms, 324 k-points, 12-point q-mesh, 6,144-point fine k- and q-mesh): 42 min on 60 vCPUs (Intel Xeon).", "Together these used 43 vCPU-hours."]}}